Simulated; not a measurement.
{"formula": "NiSnS", "space_group": "Pca2_1", "property": "electric field gradients and quadrupole couplings", "method": {"name": "r²SCAN", "program": "our DFT code", "known_error": "In our tests on 74 crystals, 83 quadrupole couplings of various elements lay typically 10% from the measured ones, and within 25% four times in five, though small ones can be far off."}, "notes": ["The gradients are for atoms at rest. Vzz is the tensor's principal value of largest size. A coupling is the size of eQVzz/h, for the isotope's tabulated quadrupole moment Q (Stone, IAEA, INDC(NDS)-0833, 2021).", "Spin–orbit coupling is left out, which can move the gradients at and beside Sn. In our tests it moved some heavy elements' by next to nothing, and Bi's in Bi₂Se₃ by over half.", "The gradient at Ni is less sure than the known error says. In our repeats of gradients over 0.3 × 10²¹ V/m² that passed our other checks, our DFT code's and VASP's sizes differed by over a quarter at 17 of 48 sites of Ni and 12 of 44 of Ir, against 4% of all others."], "caution": "Some of these results are doubtful; see the notes after them.", "values": {"sites": {"Ni": {"Vzz_1e21_V_per_m2": -2.03, "asymmetry": 0.84, "isotope": "61Ni", "quadrupole_coupling_size_MHz": 7.97, "highest_NQR_line_MHz": 4.43}, "Sn": {"Vzz_1e21_V_per_m2": 15.0, "asymmetry": 0.33}, "S": {"Vzz_1e21_V_per_m2": 1.03, "asymmetry": 0.74, "Vzz_axis": "along b", "isotope": "33S", "quadrupole_coupling_size_MHz": 1.73, "highest_NQR_line_MHz": 0.941}}}, "structure": {"cell": {"a": 5.903, "b": 5.883, "c": 5.884}, "sites": [["Ni", "4a", 0.0193, 0.219, 0], ["Sn", "4a", 0.1227, 0.6324, 0.1163], ["S", "4a", 0.1266, 0.1219, 0.366]], "relaxed_in": "r²SCAN", "starting_structure": "a calculated one from the Alexandria database"}, "ground_state": {"method": "r²SCAN", "program": "our DFT code", "energy_above_hull_meV_per_atom": 6, "magnetic_order": "none"}, "notes_on_the_results": {"notes": ["By Löwdin's projections, S's p orbital along the axis of Vzz holds 1.53 electrons, and the two across it 1.55 each on average. These counts move charge from anions to cations, so they compare only between sites with like neighbours, and to about 0.03 electron. In our tests an imbalance of under 0.2 electron followed the gradient poorly.", "At Ni and Sn, a coarser mesh of k-points may change the gradient by up to a quarter, or by 0.04 × 10²¹ V/m² where it is small.", "Where the asymmetry is near 1, Vzz's sign and axis say little.", "The remaining notes are on the crystal's structure and ground state.", "The crystal lies 6 meV per atom above another structure of this formula, one built by analogy with a form of PtSnS, in space group P2_13.", "The ground state's bands, in r²SCAN, touch or overlap only slightly, and that functional can close a real gap."]}, "run_times": {"this_property": ["Our DFT code, r²SCAN single point with electric field gradients (12 atoms, 896 k-points): 28 s on 16 vCPUs (AMD EPYC).", "Our DFT code, r²SCAN single point with electric field gradients (12 atoms, 432 k-points): 62 s on 4 vCPUs (AMD EPYC).", "Our DFT code, r²SCAN single point (12 atoms, 432 k-points): 85 s on 4 vCPUs (AMD EPYC).", "Together these used 17 vCPU-minutes."]}}